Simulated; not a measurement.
{"material": "amorphous C₉₀H₁₀ at 2.588 g/cm³", "nominal_atomic_percent": {"C": 90.0, "H": 10.0}, "how_its_cells_were_made": "Learned potentials (NEPs) cooled 6 melts of about 108 atoms (starting temperature 4000 K) at 35 to 560 K/ps, at the stated density. Of several coolings of each, the amorphous one of lowest energy was annealed by the learned potential PET-MAD. The amorphous ones were 4 from NEP89. VASP, in r²SCAN+rVV10 without spin, then relaxed each glass's atoms at 0 K. Springs hindered gas molecules from forming while it was hot. The density is an input. So fast a quench leaves far more dangling bonds than a real film has, and the composition may really crystallise or unmix.", "cell": "Number 4 of 4. One cell's values scatter about the glass's.", "atoms_in_the_cell": {"C": 99, "H": 12}, "structure": {"method": "A learned potential's quench, last relaxed in r²SCAN+rVV10 by our DFT code.", "cubic_cell_side_angstrom": 9.168, "positions_angstrom": {"C": [[1.18, 1.21, 2.14], [0.96, 7.44, 7.27], [1.05, 0.09, 8.99], [6.5, 3.42, 6.43], [7.74, 5.12, 0.98], [8.24, 6.01, 3.56], [0.68, 1.54, 8.94], [1.44, 1.99, 3.44], [7.24, 8.54, 5.21], [5.56, 1.45, 7.81], [5.46, 1.18, 1.0], [0.75, 2.13, 1.0], [0.11, 3.15, 6.79], [0.25, 3.47, 1.05], [7.65, 7.35, 6.18], [5.85, 8.4, 3.06], [3.18, 2.97, 7.88], [3.1, 4.22, 1.63], [3.01, 6.0, 3.34], [3.49, 1.74, 2.22], [5.84, 1.96, 3.39], [0.3, 0.0, 2.25], [5.48, 0.27, 6.95], [2.56, 0.46, 1.76], [1.46, 1.12, 4.64], [8.49, 4.09, 1.79], [7.08, 2.22, 2.49], [0.39, 0.64, 5.38], [5.82, 1.5, 4.88], [4.7, 9.05, 3.19], [5.71, 7.98, 7.63], [2.96, 0.98, 4.69], [7.9, 3.91, 4.51], [7.0, 5.19, 7.95], [0.22, 5.82, 5.59], [0.02, 6.96, 6.26], [7.01, 5.97, 5.59], [7.76, 3.48, 2.95], [3.65, 2.51, 9.06], [5.44, 2.93, 5.39], [8.55, 0.01, 4.65], [4.56, 1.34, 8.97], [0.4, 0.68, 6.84], [3.74, 3.52, 3.98], [4.78, 7.05, 6.87], [0.22, 8.55, 0.96], [2.96, 6.47, 4.65], [6.65, 8.54, 1.84], [2.86, 7.08, 2.39], [4.83, 5.53, 6.97], [7.97, 7.44, 3.27], [6.16, 6.39, 4.39], [1.2, 3.99, 6.7], [7.08, 4.4, 9.05], [6.2, 0.42, 5.64], [6.68, 7.74, 4.04], [2.27, 5.3, 8.52], [2.5, 4.21, 7.54], [3.94, 3.45, 5.6], [8.61, 7.44, 0.93], [2.72, 6.62, 1.11], [7.2, 7.63, 7.57], [1.38, 5.07, 5.78], [8.23, 5.35, 4.87], [2.52, 8.97, 0.25], [3.2, 4.64, 3.02], [4.84, 1.17, 2.42], [7.96, 3.11, 5.83], [2.8, 8.46, 2.73], [0.79, 8.76, 7.63], [3.0, 2.18, 3.58], [7.61, 6.41, 8.25], [3.61, 4.74, 6.39], [6.32, 5.0, 6.66], [3.37, 2.9, 1.25], [8.4, 6.29, 0.17], [6.76, 5.59, 3.24], [3.29, 7.72, 5.02], [5.42, 3.34, 3.9], [2.36, 7.47, 0.11], [0.31, 1.88, 7.57], [5.05, 8.24, 8.98], [3.44, 8.85, 4.04], [3.84, 7.88, 6.33], [7.49, 7.34, 1.89], [6.07, 9.03, 0.62], [3.4, 2.4, 6.55], [8.82, 8.65, 3.37], [2.63, 5.49, 5.63], [6.45, 2.3, 1.07], [2.73, 5.26, 0.68], [3.85, 0.06, 8.61], [3.35, 1.14, 6.13], [6.21, 2.63, 7.75], [6.64, 4.19, 3.59], [6.74, 6.0, 1.79], [6.55, 3.1, 9.11], [3.9, 0.04, 6.95], [1.85, 6.7, 8.2]], "H": [[7.38, 0.14, 2.04], [4.72, 7.33, 0.3], [9.05, 5.62, 2.94], [5.77, 6.05, 1.3], [7.76, 8.49, 7.93], [0.46, 4.0, 0.12], [4.72, 5.35, 8.05], [7.81, 1.42, 2.48], [0.8, 2.87, 3.53], [6.91, 0.12, 9.14], [5.09, 6.31, 4.5], [7.9, 2.05, 5.61]]}}, "density": {"method": "It's an input.", "g_per_cm3": 2.59}, "pressure": {"method": "The static pressure at that density, in r²SCAN+rVV10 by our DFT code.", "known_error": "It was within 1.5 GPa of VASP's in 19 films. It depends on the quench, and isn't a prediction of a deposited film's stress.", "gpa": 6.1}, "thermal_conductivity": {"method": "Calculated by the harmonic theory of Allen and Feldman, in r²SCAN+rVV10 without spin, by our plane-wave PAW DFT code. That relaxed the cell's atoms again at its volume, to 0.003 eV/Å, and found its force constants by perturbation theory, at 500 eV and the k-point (¼, ¼, ¼). They were interpolated to 4×4×4 wavevectors. The long-ranged forces of the Born charges are left out in this cell, where the filled and empty levels at that k-point, which may be a defect's, lie within 0.5 eV, and the levels there are smeared by 0.05 eV. A mode's diffusivity sums its couplings to the others by the heat flux, and we gave that sum's delta function a Gaussian's standard deviation of 2.8 meV, which is four spacings of the lower half of the modes. The modes have Bose–Einstein statistics, and the structure is frozen at every temperature. Anharmonicity, the long free paths of sound waves, any electrons' heat and a film's interfaces are left out.", "known_error": "It failed its check, and can read far too low. For 17 films of silicon nitride, silicon and carbon at room temperature, it gave a median 0.7 of the measured value, and 0.4 to 1.0 for eight in ten. It told them apart no better than one constant does. Hydrogenated silicon came out at a third of the measured value, and a bulk diamond-like carbon at under a tenth. Three carbon films read 0.8 to 1.5 at room temperature, and 0.4 to 0.9 at 100 K.", "cautions": ["Some of these results are doubtful; see the notes after them."], "at_300_k_w_per_m_k": 1.92, "along_x_y_and_z_at_300_k_w_per_m_k": [1.16, 2.25, 2.33], "by_temperature_w_per_m_k": {"100 K": 0.451, "150 K": 0.851, "200 K": 1.25, "250 K": 1.61, "300 K": 1.92, "400 K": 2.38, "500 K": 2.68, "600 K": 2.89}, "notes_on_the_results": {"cautions": ["In this cell, halving or doubling the Gaussian changes the value at 300 K by 12%.", "In this cell, halving or doubling the Gaussian changes the value at 100 K by 37%."]}}, "notes_on_the_results": {"remarks": ["2 of the 6 melts ended with crystallites or stacked layers, and are left out."]}, "run_times": ["r²SCAN+rVV10 relaxation, perturbation theory and Allen–Feldman sums in our DFT code (111 atoms): 375 s on 16 vCPUs (AMD EPYC)."]}